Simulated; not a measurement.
{"formula": "Ru2ZrGa", "space_group": "P4/mmm", "property": "orbital make-up of the electronic states", "method": {"name": "r²SCAN, with Löwdin's projections of the states", "program": "our DFT code", "known_error": "In our tests on 61 crystals, our DFT code and VASP agreed within 0.05 eV on a centre and 1 point on a share nine times in ten, but another choice of orbitals often changes a share by 10 to 60% of itself, and typically moves a centre by 0.1 eV, or by 0.3 for an early metal's d and 0.7 for a metal's p."}, "notes": ["Our DFT code projects the states on free atoms' orbitals, made orthogonal by Löwdin's method, and our own script averages over energy, so counts and shares are approximate.", "A shell's centre is the mean energy of the middle 80% of its filled states, over all its element's atoms, and its marks are the means around their 10% and 90% points. Its count includes its share of the bonds, so a formally empty shell has one too.", "Energies are from the Fermi level, and states are counted down to −12 eV, or −17 for Zr 4d, Ga 4s and Ga 4p. A shell may have gaps between its marks, so its centre is a mean and needn't be a level. Weight in a distant band can pull a mark far out, and the centre too.", "Densities of states are of both spins, and are converged to about 5%, except beside narrow peaks and in dips. Those at the Fermi level are averaged over about 0.1 eV, so beside a steep edge they take in its tail.", "The rest of the states lies in shells that aren't named, such as most elements' outer s, or in no orbital, as between the atoms. Most metals' empty p shells aren't projected on, so their neighbours' counts and shares take in part of that weight."], "structure": {"cell": {"a": 4.347, "c": 3.231}, "sites": [["Ru", "2e", 0, 0.5, 0.5], ["Zr", "1a", 0, 0, 0], ["Ga", "1c", 0.5, 0.5, 0]], "relaxed_in": "r²SCAN", "starting_structure": "a calculated one from the Open Quantum Materials Database"}, "values": {"filled_shells": {"Ru 4d": {"electrons_per_atom": 7.4, "centre_eV": -2.14, "lower_mark_eV": -4.0, "upper_mark_eV": -0.5}, "Zr 4d": {"electrons_per_atom": 2.9, "centre_eV": -2.86, "lower_mark_eV": -4.9, "upper_mark_eV": -0.9}, "Ga 4s": {"electrons_per_atom": 1.0, "centre_eV": -7.21, "lower_mark_eV": -8.4, "upper_mark_eV": -4.4}, "Ga 4p": {"electrons_per_atom": 2.2, "centre_eV": -3.14, "lower_mark_eV": -5.3, "upper_mark_eV": -1.0}}, "states_at_the_fermi_level_per_eV_per_atom": 0.53, "mean_states_per_eV_per_atom_in_ranges_from_the_fermi_level": {"−1.5 to 0 eV": 1.08, "−0.3 to 0 eV": 0.74, "0 to 0.3 eV": 0.44, "0 to 1.5 eV": 0.23}, "shares_at_the_fermi_level_percent": {"Ru 4d": 60, "Zr 4d": 20, "Ga 4p": 10, "Ga 4s": 1, "the rest": 10}, "states_at_the_fermi_level_per_eV_per_atom_of_its_element": {"Ru 4d": 0.64, "Zr 4d": 0.41, "Ga 4s": 0.016, "Ga 4p": 0.21}}, "ground_state": {"method": "r²SCAN", "program": "our DFT code", "energy_above_hull_meV_per_atom": 2, "magnetic_order": "none"}, "notes_on_the_results": {"notes": ["Within 1.5 eV of the Fermi level the density of states, per eV and atom and averaged over about 0.1 eV, is highest (1.37) at −1.45 eV. Within 1.5 eV of the Fermi level it is lowest (0.091) at +0.85 eV."]}, "run_times": {"this_property": ["Our DFT code, r²SCAN single point with density of states (4 atoms, 704 k-points, 4,500-point k-mesh for the density of states): 19 s on 4 vCPUs (AMD EPYC)."]}}